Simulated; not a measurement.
{"formula": "CuZn2InSe4", "space_group": "I-42m", "property": "point defect", "of": {"defect": "Se vacancy"}, "method": {"name": "HSE06 supercell at one k-point, with the atoms held where r²SCAN left them after a search in PBEsol, and corrected for its size", "program": "VASP 6.6.1, with our DFT code for the band gap and the permittivities, our DFT code for the step to the valence-band top, and pydefect 0.10.1 for the correction", "known_error": "Seven anion vacancies' levels were 0.5 eV from measured ones on average. Any check of this hybrid's levels against measurement, here or in the notes, used r²SCAN's step from the supercell's highest filled level to the valence-band top. None was repeated with the hybrid's own step, which is used here. That step is calculated in our DFT code, and is taken to be the same in VASP."}, "notes": ["Charges from +2 to −2 were calculated, in a supercell of 48 atoms whose images lie 10.7 Å apart. There, at one mean-value k-point, away from Γ, VASP relaxed 13 defect structures with PBEsol, and then, with r²SCAN, the best at each charge that the defect held. A relaxation stops, often at its first step in the second functional, once it is predicted to gain under 4 meV more in the first or 8 meV in the second, and that gain is counted. One that runs out of steps may have up to 50 meV left. The size correction (after Kumagai and Oba) uses a static permittivity of 11.0 to 11.2 by axis.", "The remaining notes are on the crystal's structure and ground state.", "r²SCAN puts Cu's and Ag's filled d levels too high, so such a compound's gap is typically 0.6 to 1.1 eV too narrow, and can close."], "values": {"host_band_gap_eV": 1.43, "stable_charges": [2, 0], "transition_levels": [{"charges": "+2/0", "above_valence_band_eV": 0.52, "below_conduction_band_eV": 0.91}]}, "structure": {"cell": {"a": 5.735, "c": 11.497}, "sites": [["Cu", "2a", 0, 0, 0], ["Zn", "4d", 0, 0.5, 0.25], ["In", "2b", 0, 0, 0.5], ["Se", "8i", 0.2356, 0.2356, 0.1284]], "relaxed_in": "r²SCAN", "starting_structure": "a calculated one from the Materials Project"}, "ground_state": {"method": "r²SCAN", "program": "our DFT code", "energy_above_hull_meV_per_atom": 5, "magnetic_order": "none"}, "notes_on_the_results": {"notes": ["VASP then ran HSE06 on four of the defect's structures and on the perfect cell, with the atoms held. Those are the states that were stable in r²SCAN or might become so, and the hybrid hasn't tested any other charge. The valence-band top is the perfect cell's highest level, moved by HSE06's own step from its k-point to the true top, and the gap of 1.4 eV is HSE06's by our DFT code. The step from the perfect cell's highest filled level to the valence-band top is 0.30 eV, by two HSE06 runs in our DFT code on r²SCAN's structures: the perfect supercell at its one k-point, and the crystal's own cell on a k-mesh. Having only one k-point shifts that level, usually downwards through the exact exchange, and counting the step from it cancels that error.", "As the Fermi level rises through the gap, the defect's charge goes from +2 to 0. (+2/0) lies 0.52 eV above the valence-band top and 0.91 eV below the conduction-band bottom. It takes more than one electron at once (negative U), and there the charge +1 lies 0.11 eV higher. No negative state was found to be stable in the gap (though the crossing (0/−1) lies only 0.50 eV inside the conduction band).", "Counting from the valence-band top, the study from r²SCAN's energies, in the same gap, has (+2/0) at 0.48 eV.", "At a charge of +2, its nearest Cu (at first 2.41 Å away) moves about 0.6 Å outwards, its 2 nearest Zn (at first 2.47 Å away) move about 0.65 Å outwards, and its nearest In (at first 2.60 Å away) moves about 0.65 Å outwards. At a charge of 0, its nearest Cu (at first 2.41 Å away) moves about 0.5 Å outwards, its 2 nearest Zn (at first 2.47 Å away) move by 0.2 to 0.4 Å outwards, and its nearest In (at first 2.60 Å away) moves about 0.9 Å inwards."]}, "run_times": {"this_property": ["Our DFT code, r²SCAN single point (8 atoms, 75 k-points): 10 s on 4 vCPUs (AMD EPYC).", "Our DFT code, HSE06 single point (8 atoms, 75 k-points): 33 s on 16 vCPUs (AMD EPYC).", "Our DFT code, r²SCAN single point with band energies (8 atoms, 5×5×5 k-mesh, bands at 4 k-points): 12 s on 4 vCPUs (AMD EPYC).", "Our DFT code, r²SCAN DFPT Γ-point phonons, permittivity and Born charges with their ground state (8 atoms, 200 k-points, further k-points of its own for the field's response): 70 s on 16 vCPUs (AMD EPYC).", "pydefect, finite-size charge corrections, 17 runs: 2 to 3 s each on 4 vCPUs, summing to 36 s.", "Our DFT code, HSE06 single point of the perfect supercell for the step to the valence-band top (48 atoms, 1 k-point): 12 s on 16 vCPUs (Intel Xeon).", "Our DFT code, HSE06 single point with band edges for the step to the valence-band top (8 atoms, 125 k-points): 14 s on 16 vCPUs (Intel Xeon).", "Its runs, timed or not, include those on the perfect crystal, and the semilocal search for the defect's structures."]}}